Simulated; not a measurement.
{"formula": "Mg2Si", "space_group": "Fm-3m", "property": "point defect", "of": {"defect": "interstitial Mg"}, "method": {"name": "HSE06 supercell at one k-point, with the atoms relaxed from where r²SCAN left them after a search in PBEsol, and corrected for its size, with r²SCAN's changes of energy in a larger supercell of 108 atoms", "program": "VASP 6.6.1, with our DFT code for the band gap and the permittivities, and pydefect 0.10.1 for the correction", "known_error": "This sort of defect wasn't checked systematically, but donors' levels deeper than 0.1 eV were 0.3 eV from measured ones on average, and anion vacancies' 0.5 eV; those tests had no larger supercell and no relaxation in the hybrid."}, "notes": ["Charges from +2 to 0 were calculated, in a supercell of 48 atoms whose images lie 11.0 Å apart. There, at one mean-value k-point, away from Γ, VASP relaxed three defect structures with PBEsol, and then, with r²SCAN, the best at each charge that the defect held. A relaxation stops, often at its first step in the second functional, once it is predicted to gain under 4 meV more in the first or 8 meV in the second, and that gain is counted. One that runs out of steps may have up to 50 meV left. The size correction (after Kumagai and Oba) uses a static permittivity of 19.7.", "Only the nearest neighbours are listed, so longer bonds may be left out.", "A shallow level's depth isn't the hybrid's own, since the model takes its mass and permittivity from the study in r²SCAN."], "caution": "Some of these results are doubtful; see the notes after them.", "values": {"host_band_gap_eV": 0.56, "stable_charges": [2, 1, 0], "further_charges_may_be_stable": true, "transition_levels": [{"charges": "+2/+1", "above_valence_band_eV": 0.52, "below_conduction_band_eV": 0.04, "kind": "shallow donor"}, {"charges": "+1/0", "above_valence_band_eV": 0.56, "below_conduction_band_eV": 0.0, "kind": "shallow donor"}]}, "structure": {"cell": {"a": 6.338}, "sites": [["Mg", "8c", 0.25, 0.25, 0.25], ["Si", "4a", 0, 0, 0]], "relaxed_in": "r²SCAN", "starting_structure": "a measured one from the Crystallography Open Database"}, "ground_state": {"method": "r²SCAN", "program": "our DFT code", "energy_above_hull_meV_per_atom": 0, "magnetic_order": "none"}, "notes_on_the_results": {"notes": ["VASP then relaxed the perfect cell and two of the defect's structures in HSE06, on the same lattice. The perfect cell's atoms hardly moved. The valence-band top is the perfect cell's highest level, moved by r²SCAN's step from its k-point to the true top, and the gap of 0.6 eV is HSE06's by our DFT code.", "With r²SCAN, VASP also relaxed the states that are stable or nearly so in a larger supercell, of 108 atoms whose images lie 14.2 Å apart, and corrected them likewise. That changed their energies by −0.02 eV at +2. HSE06 wasn't run in that cell, and its energies at those charges are given the same changes.", "As the Fermi level rises through the gap, the defect's charge goes from +2 to +1, then 0. (+2/+1) is shallow: no deeper state of its electron was found, and a hydrogen-like model with a calculated band mass of 0.28 free-electron masses binds it by roughly 0.039 eV. (+1/0) is shallow: no deeper state of its electron was found, and a hydrogen-like model with a calculated band mass of 0.28 free-electron masses binds it by under 0.01 eV. No negative state was found to be stable in the gap.", "Counting from the valence-band top, the study from r²SCAN's energies, in the same gap, has (+2/+1) shallow, about 0.039 eV from the conduction-band bottom by a hydrogen-like model; (+1/0) shallow, under 0.01 eV from the conduction-band bottom by a hydrogen-like model.", "At a charge of +2, it has 8 Mg at 2.89 Å and 6 Si at 3.06 to 3.10 Å.", "In HSE06 some of the charge is in a band at a charge of +1, so that state is left out.", "The defect's own relaxation in HSE06 gained 0.00 eV at +2.", "No run was made at a negative charge, since the search stops where PBEsol shows no level of the defect's own for more electrons, so such a state isn't ruled out.", "These further numbers aren't settled. A state at a charge of +1 isn't counted, since some of the charge is in a band. If it is counted, then by HSE06's own states, at +2 and +1, (+2/+1) lies 0.14 eV below the conduction-band bottom. The energy of so spread an electron depends on the cell. At its one k-point, the perfect crystal's lowest empty level lies 0.46 eV above the conduction-band bottom, and the electron gains up to 0.13 eV by exchange with itself.", "The remaining notes are on the crystal's structure and ground state.", "In r²SCAN, a gap as narrow as this crystal's is often half the real one, or less."]}, "run_times": {"this_property": ["Our DFT code, r²SCAN single point (3 atoms, 5×5×5 k-mesh): 4 s on 4 vCPUs (AMD EPYC).", "Our DFT code, HSE06 single point with band energies (3 atoms, 6×6×6 k-mesh, bands at 1 k-point): 7 s on 16 vCPUs (AMD EPYC).", "Our DFT code, r²SCAN single point with band energies (3 atoms, 7×7×7 k-mesh, bands at 4 k-points): 4 s on 4 vCPUs (AMD EPYC).", "Our DFT code, r²SCAN DFPT Γ-point phonons, permittivity and Born charges with their ground state (3 atoms, 6×6×6 k-mesh, 9×9×9 k-mesh for the density and further k-points of its own for the field's response): 16 s on 4 vCPUs (AMD EPYC).", "pydefect, finite-size charge corrections, 6 runs: 2 to 3 s each on 4 vCPUs (AMD EPYC), summing to 16 s.", "Its runs, timed or not, include those on the perfect crystal, and the semilocal search for the defect's structures."]}}